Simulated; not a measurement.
{"formula": "Ce3Ni2Sn7", "space_group": "Cmmm", "property": "optical response and colour of a metal", "method": {"name": "r²SCAN", "program": "dft", "known_error": "In our tests on 21 metals, its reflectance near 633 nm missed the measured one by 4 percentage points in the median, but by 19 to 28 in copper, TiN and AuAl₂, and in an earlier test by 38 in VN."}, "notes": ["The spectrum is that of independent particles, without local fields or spin–orbit coupling. The free electrons' damping isn't calculated, but taken as 0.1 eV. The transitions between bands are smeared by 0.1 eV, and their lifetimes, which would smooth peaks and dips, are left out.", "A reflectance is a flat surface's at normal incidence, and the colour is that of its mirror reflection in daylight. They and ε are means over polarisations. The film is free-standing and has that mean ε, and the sunlight is AM1.5G. The sphere is far smaller than the wavelength, and a value for a range is a mean over photon energy.", "The lowest plasmon is taken as the first energy at which ε₁ rises through zero with an ε₂ under 2, or under 5 if that zero is sharp. The strongest peak of energy loss can lie far higher. Over 8 eV ε₁ often grazes zero, so the plasmon can be many eV wide, and another zero could have counted. Its energy hasn't been tested against measurement.", "The remaining notes are on the crystal's structure and ground state.", "r²SCAN leaves the 4f electron of trivalent Ce at the Fermi level, which can make an insulator a metal. A partly filled 4f shell has several states in r²SCAN, and a calculation can end in one that is up to 0.1 eV per atom above the lowest.", "r²SCAN can give a metal moments that are too large, or that the real one lacks, and can choose the wrong order."], "caution": "Some of these results are doubtful; see the notes after them.", "values": {"unscreened_plasma_energy_of_free_electrons_eV": 2.73, "least_unscreened_plasma_energy_over_polarisations_eV": 1.76, "polarisation_of_plasmon_and_onset": "along a", "lowest_plasmon_eV": 13.56, "interband_onset_eV": null, "reflectance_percent": {"450 nm": 50, "550 nm": 55, "633 nm": 57, "650 nm": 57}, "permittivity_at_633_nm": {"ε1": -0.6, "ε2": 23}, "interband_ε2": {"0.5 eV": 67, "0.75 eV": 50, "1 eV": 45, "1.25 eV": 35, "1.5 eV": 27, "2 eV": 23, "3 eV": 17, "5 eV": 8.5}, "plasmonic_quality_−ε1/ε2_at_633_nm": 0.03, "colour_CIELAB": {"L*": 79, "a*": 0, "b*": 4, "C*": 4}, "sunlight_absorbed_by_an_opaque_piece_percent": 41, "daylight_through_a_10_nm_film_percent": 22, "width_of_hyperbolic_range_eV": 0.0, "absorption_of_a_small_sphere_in_water_um2_per_um3": {"400 to 700 nm": 14, "700 to 1350 nm": 4.7}, "mean_interband_ε2_from_800_to_2500_nm": 43}, "structure": {"cell": {"a": 4.601, "b": 27.496, "c": 4.581}, "sites": [["Ce", "2a", 0, 0, 0], ["Ce", "4j", 0, 0.3153, 0.5], ["Ni", "4i", 0, 0.1279, 0], ["Sn", "2c", 0.5, 0, 0.5], ["Sn", "4i", 0, 0.2184, 0], ["Sn", "4i", 0, 0.4105, 0], ["Sn", "4j", 0, 0.089, 0.5]], "relaxed_in": "r²SCAN", "starting_structure": "a measured one from the Crystallography Open Database"}, "ground_state": {"method": "r²SCAN", "program": "dft", "energy_above_hull_meV_per_atom": 0, "magnetic_order": "ferrimagnetic", "kind_of_order_is_decided_in_this_method": false}, "notes_on_the_results": {"notes": ["The free electrons' plasma energy is 2.73 eV (3.3 along a, 1.8 along b and 2.9 along c). The plasmon is given for light polarised along a, where the crystal conducts best. That polarisation's ε₁ first rises through zero at 2.63 eV, but with an ε₂ of 16 that is too damped to count as a plasmon. The lowest zero that is sharp, or has little loss, is the plasmon at 13.56 eV.", "For light polarised along a, the ε₂ of the transitions between bands is already over 1 at 0.3 eV, the lowest energy that is looked at, so no onset is given. A clear window, in which it stays under 1 just above the plasmon, is looked for only where the plasmon lies under 5 eV.", "At 633 nm, by axis, ε is −1.1 + 22i along a, 0.53 + 26i along b and −1.2 + 22i along c.", "The absorption of a small sphere of it in water has no strong, clear peak between 0.5 and 5 eV, but rises to 63 μm² per μm³ by 5 eV. The sphere's plasmon needs ε₁ near −3.5 and a small ε₂.", "From 0.3 eV, the lowest energy that is looked at, to 1.99 eV, ε₁ is negative for one polarisation and positive for another, and that is the widest of several such stretches. But to count as hyperbolic it has to be larger in size than ε₂ in both, and no such range is 0.05 eV wide. Within that stretch it comes nearest at 0.30 eV, where ε is −80 + 146i along a, 31 + 102i along b and −81 + 162i along c.", "These are the figures of the magnetic order that is given, and can change much with that order. The plasma energy and colour can be far off if the moments are false. Correlation, which makes the electrons of a narrow f band heavier, is left out, so the real plasma energies are probably lower. Its magnetic order, with its orbitals, has less symmetry than the structure, and so adds to any difference between polarisations. Domains, or warmth, would average that part out. r²SCAN misplaces the f levels of Ce, so the transitions from or to them are unreliable.", "The remaining notes are on the crystal's structure and ground state.", "The magnetic order is undecided, since the lowest states are too close to rank with confidence.", "A further run with spin–orbit coupling ended with markedly other moments than the ground state's, which may or may not be the coupling's doing."]}, "run_times": {"this_property": ["r²SCAN single point with independent-particle optics (12 atoms, 324 k-points, 127 empty bands, spin-polarised): 58 min on 16 vCPUs (AMD EPYC)."]}}